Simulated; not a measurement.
{"material": "amorphous SiO₂/largely crystalline HfO₂ with an oxide layer of Nb, at 10.9×10¹⁴ cations/cm²", "family": "thinner and thicker dipole layers between amorphous silica and largely crystalline hafnia", "design": {"dopant": "Nb", "codopant": null, "share": 50, "cations": 12}, "added_cations_1e14_per_cm2": {"Nb": 10.88}, "method": "Learned potentials made this structure. NEP89 quenched the two films, and PET-MAD relaxed them, and then, with every mass set to 25 u, melted the middle of the stack at 5000 K, held it at 3200 K for 4.5 ps, cooled it to 1400 K in 9 ps and then to 100 K, and relaxed it. r²SCAN at 500 eV (PAW, Γ point, dipole correction) then relaxed it for up to 12 steps, towards 0.12 eV/Å. Atoms tagged 0 stayed where the potentials put them, and those tagged 2 moved as one body. The undoped stacks' and crystalline oxides' values were calculated beforehand in the DFT code, with the same PAW files. A threshold shift is the vacuum step of a blank, which is the same stack with a layer of HfO₂, less this stack's. The blank's layer has as many cations as this one. What HSE06 adds to the blank is taken from a blank with eight. No cell was tested for whether bonds still join the silica to the hafnia.", "check_against_measurements": "At this dose the method failed its check. With La, Al and Y, mean shifts from the blank were 0.37 V off, where predicting no shift gives 0.29, though the three came out in the measured order. From the stack with no layer, which wasn't the check's zero, they were 0.20 V off. The measured values were interpolated or scaled from other doses, and the other elements and quantities are unchecked at this one. No measured shift was compared for Nb.", "limits": "There is no silicon channel, gate metal or fixed charge, and the layer was put at the interface by hand. The potentials have no explicit long-range electrostatics. PET-MAD's energies favour large dipoles more than r²SCAN's do, so it probably exaggerates differences between layers. The slab's free faces can set its gap. The melt's height is fixed by an assumed volume for each oxide, which the added thickness mostly repeats.", "note": "This is one small glass. Its step scatters from glass to glass by 0.6 to 1.2 V, depending on the layer, so only the mean of many is a prediction. A state's shares are as the DFT code divides it among the atoms, and another division would give other shares.", "zero_of_the_shifts": "The blank only adds HfO₂ to HfO₂, which should shift nothing, yet its vacuum step lies 0.41 ± 0.05 V from that of the stack with no layer, for an unknown cause. So the zero of these shifts is unsure by about that much, and those from the blank were mostly more negative than the measured ones.", "threshold_shift_of_all_cells_V": {"mean": -0.447, "standard_error": 0.063, "cells": 127, "mean_from_the_stack_with_no_layer": -0.03}, "r2SCAN": {"vacuum_step_hafnia_less_silica_eV": -1.28, "slab_gap_eV": 3.008, "highest_filled_state_shares": {"O": 0.96, "Si": 0.0, "Hf": 0.04, "Nb": 0.01}, "lowest_empty_state_shares": {"O": 0.3, "Si": 0.01, "Hf": 0.01, "Nb": 0.68}, "threshold_shift_V": -1.042, "largest_force_left_eV_per_angstrom": 0.084, "dopants": {"Nb": {"effective_coordination_number": 5.35, "oxygen_bond_angstrom": 1.962, "share_of_its_oxygens_on_Si": 0.15, "share_of_its_oxygens_on_Hf": 0.6}}, "Si_O_Si_bridges": 44, "oxygens_on_one_Si": 8, "O_O_bonds": 0}, "structure_from_the_learned_potentials": {"cell_angstrom": [10.5, 10.5, 32.0], "elements": "O O O O O Si Si O Si Si Si Si O O O O O O Si O O O Si O Si Si O Si Si O O O O O O Si O O O O Si O O O O Si Si Si O O O Si Si Si O O O O O O O Si O O O Si O O Si Si O O Hf Hf O Hf Hf O Hf O O O O O Hf O O O O Hf O O Hf Hf Hf Hf Hf O Hf O O Hf Hf O O O O O O O O Hf O O Hf O Hf O O O O O Hf O O Hf O O O O O Hf O O O O Hf O Hf O O O Hf O Nb Nb O O O Nb Nb O O O Nb O O O O O O O O O Nb O O O O O O Nb Nb O O O Nb O O O O O O Nb Nb Nb", "tags": "111000101010110100111100010011000101110011101011010100111101110001110000212121122211121111122121111122212111222222222221211111122122211121121222111111111111111111111111111111111111111111", "positions_angstrom": [[7.415, 0.538, 10.187], [1.384, 7.856, 10.067], [9.698, 8.55, 13.036], [3.056, 2.138, 5.578], [9.836, 2.84, 7.871], [6.588, 8.017, 8.827], [10.314, 7.091, 12.766], [6.633, 6.939, 7.623], [2.899, 8.234, 9.658], [5.746, 5.693, 7.135], [5.473, 2.985, 11.824], [9.728, 3.36, 6.316], [9.456, 9.486, 10.618], [7.362, 6.667, 20.935], [7.892, 8.933, 8.673], [2.242, 1.858, 11.717], [4.562, 0.267, 6.745], [6.863, 2.815, 7.811], [5.412, 8.03, 11.494], [10.358, 2.81, 12.489], [2.546, 9.533, 15.835], [6.362, 7.422, 10.302], [1.737, 2.535, 6.412], [1.404, 1.349, 7.488], [3.181, 6.99, 6.991], [0.896, 6.306, 10.262], [0.522, 5.616, 8.82], [4.098, 9.515, 7.612], [9.548, 9.876, 12.18], [3.372, 0.661, 13.824], [2.936, 9.624, 8.763], [5.341, 8.984, 8.501], [10.031, 4.957, 6.441], [0.34, 0.297, 12.327], [1.696, 6.51, 6.59], [0.651, 1.701, 11.59], [3.875, 8.181, 10.948], [1.414, 7.229, 13.05], [3.284, 7.019, 8.625], [5.412, 4.876, 8.497], [2.92, 2.037, 13.172], [0.341, 1.747, 10.019], [3.551, 5.613, 13.558], [1.871, 3.975, 7.18], [1.83, 2.596, 14.244], [6.883, 3.196, 6.216], [2.143, 5.789, 12.804], [0.462, 3.416, 13.892], [3.531, 8.483, 6.489], [1.04, 4.86, 13.518], [0.426, 2.668, 5.456], [3.703, 0.045, 15.274], [5.512, 3.273, 8.611], [0.095, 1.511, 8.443], [10.114, 6.44, 11.28], [5.382, 4.029, 15.283], [2.061, 5.532, 11.166], [9.394, 6.298, 13.862], [6.562, 4.777, 6.086], [4.126, 3.035, 12.742], [5.925, 9.532, 11.821], [8.56, 10.135, 9.448], [9.449, 0.382, 8.345], [4.343, 6.039, 6.411], [8.344, 2.953, 5.608], [6.896, 0.307, 11.728], [5.394, 2.968, 10.205], [7.891, 1.724, 20.459], [0.892, 5.282, 7.281], [4.426, 1.811, 6.369], [4.299, 2.592, 7.792], [5.72, 2.302, 5.521], [7.42, 1.728, 26.114], [0.342, 2.732, 22.48], [2.167, 0.584, 26.534], [9.13, 5.648, 20.752], [3.919, 1.735, 26.114], [9.167, 1.55, 22.667], [4.044, 1.578, 18.392], [2.164, 5.838, 26.542], [0.416, 2.988, 24.535], [9.167, 8.278, 26.483], [5.593, 9.329, 22.854], [0.226, 1.584, 20.61], [4.0, 2.679, 22.336], [5.671, 0.584, 26.537], [3.721, 3.596, 17.551], [2.154, 1.969, 19.082], [7.363, 9.686, 21.177], [7.526, 2.829, 22.31], [9.177, 4.106, 22.854], [0.414, 5.513, 24.727], [3.914, 6.988, 26.111], [2.08, 0.455, 20.6], [9.167, 9.646, 25.005], [7.394, 8.036, 22.418], [9.175, 0.176, 21.13], [5.65, 6.827, 22.704], [7.604, 1.64, 18.441], [2.047, 9.265, 22.942], [9.164, 5.836, 26.544], [0.416, 1.731, 26.114], [5.668, 9.649, 25.009], [9.211, 7.28, 19.374], [5.666, 5.84, 26.541], [7.398, 8.647, 14.875], [9.528, 4.642, 18.956], [2.166, 1.629, 22.322], [7.419, 0.263, 24.716], [5.666, 3.026, 26.489], [9.167, 3.023, 26.497], [2.166, 9.652, 25.005], [2.163, 8.279, 26.477], [0.416, 8.239, 24.524], [7.417, 6.985, 26.114], [0.416, 0.266, 24.719], [9.166, 4.395, 25.022], [7.426, 2.986, 24.535], [5.663, 8.28, 26.483], [2.126, 6.826, 22.826], [3.917, 8.24, 24.525], [0.997, 4.183, 17.253], [0.622, 3.284, 19.18], [0.483, 4.144, 21.042], [2.191, 4.153, 22.883], [5.712, 5.402, 21.223], [3.923, 4.12, 21.007], [7.421, 8.235, 24.527], [3.916, 5.512, 24.728], [4.714, 8.711, 17.164], [3.92, 0.266, 24.721], [5.666, 4.4, 25.019], [2.168, 3.025, 26.489], [4.423, 5.86, 16.86], [4.031, 1.424, 20.585], [5.716, 4.038, 22.846], [0.415, 6.987, 26.111], [7.445, 4.261, 20.918], [3.898, 8.037, 22.473], [9.165, 0.579, 26.535], [9.29, 9.388, 22.84], [7.418, 5.512, 24.728], [2.164, 4.398, 25.018], [3.918, 2.988, 24.532], [2.49, 8.674, 17.546], [8.43, 7.061, 15.266], [3.8, 6.523, 21.045], [5.557, 7.027, 12.736], [8.203, 0.118, 12.66], [0.481, 8.096, 22.375], [2.23, 5.46, 21.393], [5.089, 9.794, 14.891], [7.532, 3.503, 17.066], [8.847, 5.777, 16.612], [5.452, 5.379, 13.807], [0.485, 9.495, 20.943], [5.778, 2.695, 18.45], [7.196, 0.441, 16.801], [5.518, 8.282, 19.998], [6.205, 4.33, 12.422], [2.931, 10.133, 18.71], [1.799, 6.837, 16.679], [0.682, 6.679, 20.96], [3.727, 9.607, 21.157], [2.578, 5.451, 17.581], [9.467, 8.282, 16.313], [5.795, 1.493, 22.263], [3.309, 7.234, 18.615], [7.089, 8.03, 17.554], [8.83, 10.265, 18.967], [9.904, 3.47, 15.119], [9.337, 8.608, 18.195], [6.365, 9.414, 16.215], [6.196, 1.632, 12.267], [2.042, 5.028, 19.372], [6.745, 6.135, 14.954], [9.388, 4.013, 16.925], [9.596, 2.316, 18.006], [4.037, 1.069, 16.476], [9.29, 6.985, 22.475], [0.721, 8.85, 18.178], [5.803, 5.521, 18.901], [5.815, 0.355, 19.165], [5.48, 10.456, 20.991], [5.383, 7.388, 18.48], [5.501, 4.23, 17.172]]}, "structure_after_r2SCAN": {"cell_angstrom": [10.5, 10.5, 32.0], "elements": "O O O O O Si Si O Si Si Si Si O O O O O O Si O O O Si O Si Si O Si Si O O O O O O Si O O O O Si O O O O Si Si Si O O O Si Si Si O O O O O O O Si O O O Si O O Si Si O O Hf Hf O Hf Hf O Hf O O O O O Hf O O O O Hf O O Hf Hf Hf Hf Hf O Hf O O Hf Hf O O O O O O O O Hf O O Hf O Hf O O O O O Hf O O Hf O O O O O Hf O O O O Hf O Hf O O O Hf O Nb Nb O O O Nb Nb O O O Nb O O O O O O O O O Nb O O O O O O Nb Nb O O O Nb O O O O O O Nb Nb Nb", "tags": "111000101010110100111100010011000101110011101011010100111101110001110000212121122211121111122121111122212111222222222221211111122122211121121222111111111111111111111111111111111111111111", "positions_angstrom": [[7.465, 0.557, 10.188], [1.41, 7.857, 10.08], [9.764, 8.531, 12.991], [3.056, 2.138, 5.578], [9.836, 2.84, 7.871], [6.588, 8.017, 8.827], [10.334, 7.064, 12.706], [6.633, 6.939, 7.623], [2.921, 8.237, 9.664], [5.746, 5.693, 7.135], [5.548, 2.991, 11.795], [9.728, 3.36, 6.316], [9.494, 9.482, 10.596], [7.536, 6.39, 20.613], [7.892, 8.933, 8.673], [2.33, 1.819, 11.613], [4.562, 0.267, 6.745], [6.863, 2.815, 7.811], [5.449, 8.054, 11.486], [10.466, 2.823, 12.391], [2.709, 9.358, 15.578], [6.38, 7.42, 10.299], [1.737, 2.535, 6.412], [1.404, 1.349, 7.488], [3.181, 6.99, 6.991], [0.926, 6.303, 10.243], [0.522, 5.616, 8.82], [4.098, 9.515, 7.612], [9.611, 9.87, 12.156], [3.49, 0.586, 13.635], [2.936, 9.624, 8.763], [5.341, 8.984, 8.501], [10.031, 4.957, 6.441], [0.408, 0.29, 12.294], [1.696, 6.51, 6.59], [0.736, 1.678, 11.538], [3.907, 8.188, 10.948], [1.428, 7.19, 13.017], [3.284, 7.019, 8.625], [5.412, 4.876, 8.497], [3.013, 1.989, 13.065], [0.361, 1.738, 9.997], [3.61, 5.614, 13.494], [1.871, 3.975, 7.18], [1.915, 2.5, 14.146], [6.883, 3.196, 6.216], [2.186, 5.771, 12.77], [0.568, 3.359, 13.81], [3.531, 8.483, 6.489], [1.151, 4.817, 13.54], [0.426, 2.668, 5.456], [3.866, -0.136, 15.017], [5.512, 3.273, 8.611], [0.095, 1.511, 8.443], [10.126, 6.426, 11.224], [5.559, 3.846, 15.058], [2.085, 5.514, 11.136], [9.395, 6.208, 13.726], [6.562, 4.777, 6.086], [4.187, 3.04, 12.685], [5.974, 9.555, 11.784], [8.576, 10.127, 9.443], [9.449, 0.382, 8.345], [4.343, 6.039, 6.411], [8.344, 2.953, 5.608], [6.96, 0.322, 11.728], [5.419, 2.927, 10.187], [8.086, 1.445, 20.213], [0.892, 5.282, 7.281], [4.426, 1.811, 6.369], [4.299, 2.592, 7.792], [5.72, 2.302, 5.521], [7.634, 1.309, 25.827], [0.55, 2.384, 22.187], [2.382, 0.165, 26.247], [9.312, 5.392, 20.504], [4.134, 1.316, 25.827], [9.377, 1.188, 22.403], [4.25, 1.365, 18.153], [2.378, 5.419, 26.255], [0.631, 2.569, 24.248], [9.382, 7.858, 26.196], [5.8, 8.962, 22.553], [0.42, 1.276, 20.317], [4.206, 2.332, 22.058], [5.886, 0.165, 26.25], [3.912, 3.384, 17.305], [2.365, 1.738, 18.824], [7.57, 9.387, 20.91], [7.737, 2.496, 22.027], [9.403, 3.735, 22.568], [0.629, 5.094, 24.44], [4.129, 6.569, 25.824], [2.275, 0.147, 20.3], [9.382, 9.226, 24.718], [7.597, 7.71, 22.128], [9.378, -0.138, 20.861], [5.866, 6.47, 22.426], [7.796, 1.447, 18.189], [2.267, 8.869, 22.651], [9.379, 5.417, 26.257], [0.631, 1.312, 25.828], [5.883, 9.23, 24.722], [9.409, 7.123, 19.172], [5.881, 5.421, 26.254], [7.532, 8.582, 14.663], [9.774, 4.483, 18.708], [2.373, 1.274, 22.03], [7.634, -0.156, 24.429], [5.881, 2.607, 26.202], [9.382, 2.604, 26.21], [2.381, 9.232, 24.718], [2.378, 7.86, 26.19], [0.63, 7.82, 24.238], [7.632, 6.566, 25.827], [0.63, -0.153, 24.432], [9.381, 3.976, 24.735], [7.641, 2.566, 24.248], [5.878, 7.861, 26.196], [2.333, 6.437, 22.559], [4.132, 7.821, 24.238], [1.171, 3.973, 16.995], [0.828, 3.0, 18.898], [0.722, 3.832, 20.769], [2.411, 3.773, 22.597], [5.914, 5.081, 20.954], [4.124, 3.802, 20.737], [7.636, 7.816, 24.24], [4.13, 5.093, 24.441], [4.859, 8.496, 16.889], [4.135, -0.153, 24.434], [5.881, 3.981, 24.732], [2.383, 2.606, 26.202], [4.587, 5.666, 16.6], [4.232, 1.115, 20.304], [5.924, 3.671, 22.552], [0.63, 6.568, 25.824], [7.671, 3.98, 20.658], [4.104, 7.697, 22.181], [9.38, 0.16, 26.248], [9.497, 9.005, 22.54], [7.633, 5.093, 24.441], [2.378, 3.979, 24.731], [4.133, 2.569, 24.245], [2.68, 8.448, 17.265], [8.478, 6.986, 15.157], [4.012, 6.217, 20.753], [5.621, 7.047, 12.725], [8.272, 0.113, 12.648], [0.69, 7.752, 22.085], [2.453, 5.112, 21.129], [5.218, 9.586, 14.586], [7.686, 3.338, 16.889], [8.955, 5.674, 16.478], [5.5, 5.369, 13.731], [0.698, 9.198, 20.685], [5.962, 2.484, 18.241], [7.355, 0.334, 16.525], [5.718, 8.059, 19.693], [6.267, 4.365, 12.32], [3.136, 9.902, 18.435], [1.964, 6.643, 16.445], [0.893, 6.385, 20.683], [3.921, 9.309, 20.896], [2.755, 5.234, 17.326], [9.661, 8.159, 16.064], [6.0, 1.141, 21.975], [3.498, 7.018, 18.364], [7.26, 7.863, 17.221], [9.018, 10.06, 18.693], [9.968, 3.366, 14.979], [9.554, 8.416, 17.956], [6.462, 9.322, 15.985], [6.285, 1.659, 12.276], [2.271, 4.773, 19.105], [6.758, 6.086, 14.93], [9.526, 3.93, 16.777], [9.758, 2.146, 17.788], [4.302, 0.826, 16.242], [9.478, 6.617, 22.209], [0.926, 8.669, 17.948], [5.991, 5.298, 18.617], [6.014, 0.09, 18.872], [5.68, 10.133, 20.687], [5.561, 7.158, 18.178], [5.698, 4.014, 16.933]]}, "run_times": ["melt and quench of 2 cells with the learned potential PET-MAD, 64 runs (186 atoms): 3,165 to 6,610 s each on 4 vCPUs (AMD EPYC, Intel Xeon).", "r²SCAN relaxation, 128 runs (186 atoms): 113 to 1,153 s each on 16 vCPUs (AMD EPYC, Intel Xeon).", "HSE06 single point, 4 runs (186 atoms): 591 to 1,228 s each on 16 vCPUs (AMD EPYC, Intel Xeon)."]}